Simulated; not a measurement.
{"formula": "SrZnO2", "space_group": "R-3m", "property": "spin–orbit splittings at the band edges", "method": {"name": "r²SCAN with spin–orbit coupling", "program": "dft", "known_error": "In our tests on 11 semiconductors with no atom heavier than tellurium, r²SCAN's split-off energies were typically 5% under the measured ones (in Carrier and Wei, arXiv:cond-mat/0403409), while its gaps are usually too narrow, and its spin splittings have had only one test against measurement (Sakano et al., arXiv:1205.3005)."}, "notes": ["The bands, and so the gap, were made self-consistent with spin–orbit coupling, with no atom moved.", "The crystal has an inversion, which with time reversal keeps every level twofold, so no band's spins are split.", "Coordinates of k are in the reciprocal axes of the conventional cell.", "The remaining notes are on the crystal's structure and ground state.", "The gap in r²SCAN is typically 20 to 30% too narrow, by our tests."], "structure": {"cell": {"a": 3.812, "c": 17.878}, "sites": [["Sr", "3a", 0, 0, 0], ["Zn", "3b", 0, 0, 0.5], ["O", "6c", 0, 0, 0.4026]], "relaxed_in": "r²SCAN", "starting_structure": "a calculated one from the Open Quantum Materials Database"}, "values": {"r²SCAN_gap_without_the_coupling_eV": 2.82, "r²SCAN_gap_with_the_coupling_eV": 2.79, "valence_top_at": "zone-boundary point k = (0, 0, 1.5)", "conduction_bottom_at": "Γ", "valence_spin_splitting_meV": 0, "valence_spin_splitting_coefficient_α_eV_Å": 0, "conduction_spin_splitting_meV": 0, "conduction_spin_splitting_coefficient_α_eV_Å": 0}, "measured": ["Measured on SrZnO2 (Pnma): band gap 3.95 eV (nanostructure, optical absorption edge)."], "ground_state": {"method": "r²SCAN", "program": "dft", "energy_above_hull_meV_per_atom": 138, "magnetic_order": "none"}, "notes_on_the_results": {"notes": ["Without the coupling, neither edge is a threefold level that lies clear of the other bands, so no split-off energy is given.", "The remaining notes are on the crystal's structure and ground state.", "The crystal lies 138 meV per atom above another structure of this formula, a measured one (COD 1540012) in space group Pnma."]}, "run_times": {"this_property": ["r²SCAN+SOC single point with band energies (4 atoms, 108 k-points, with a search for the band edges over many further k-points): 12 s on 4 vCPUs (AMD EPYC)."]}}